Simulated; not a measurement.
{"formula": "MgFe2B6", "space_group": "Immm", "property": "relaxed structure and formation energy", "method": {"name": "r²SCAN", "program": "dft", "known_error": "On magnetic metals in our tests, it missed measured formation enthalpies by 0.08 eV per atom and volumes by 2% on average. Its competing phases and elements may have used any of our builds. Put on one zero, their energies agreed within 0.13 meV per atom in nine of ten, but about one magnetic run in fifty ended in another state."}, "notes": ["A learned potential took the relaxation's first steps, and DFT finished it. No distortion of lower symmetry was looked for, except any that an order of spins or orbitals brings, so the crystal may be unstable against one.", "The hull is built from a list of measured and predicted phases of these elements, in the same method. Most of those were relaxed by a learned potential and then loosely by DFT, which in a few left the potential's cell as it was.", "In our tests the cohesive energies of 22 transition metals missed by 0.4 eV per atom on average, and a compound carries its elements' errors in proportion.", "The states at the Fermi level are averaged over about 0.1 eV.", "A label such as B1 counts that element's sites, in the structure's order.", "The formation energy is relative to hcp Mg, ferromagnetic bcc Fe and α-rhombohedral B.", "Our list of phases has no other structure of this formula, so none was compared.", "r²SCAN puts the magnetic metals Cr, Fe and Co too low in energy beside many of their compounds, so one that has been made can seem unstable, most of all where that element is among its competing phases. In our tests, the formation energies of CoSb, Co₂P, Zr₂Co, HfCo₂, FeGe, FeSi and Cr₃Si lay about 0.1 to 0.2 eV per atom above measured ones, but those of Pt's alloys with Cr or Fe (CrPt₃, FePt, FePt₃ and Fe₃Pt) lay about as far below.", "r²SCAN can give a metal moments that are too large, or that the real one lacks, and can choose the wrong order."], "structure": {"cell": {"a": 2.96, "b": 6.126, "c": 8.378}, "sites": [["Mg", "2a", 0, 0, 0], ["Fe", "4j", 0.5, 0, 0.348], ["B", "4h", 0, 0.1522, 0.5], ["B", "8l", 0, 0.2441, 0.3077]], "relaxed_in": "r²SCAN", "before_relaxation": {"source": "a calculated one from the Alexandria database", "space_group": "Immm", "cell": {"a": 2.959, "b": 6.21, "c": 8.338}, "sites": [["Mg", "2a", 0, 0, 0], ["Fe", "4j", 0.5, 0, 0.345], ["B", "4h", 0, 0.1494, 0.5], ["B", "8l", 0, 0.2445, 0.3081]]}}, "values": {"formation_energy_eV_per_atom": -0.158, "energy_above_hull_meV_per_atom": 63, "cohesive_energy_eV_per_atom": 5.51, "band_gap_eV": 0.0, "states_at_fermi_level_per_eV_per_atom": 0.12, "unenhanced_sommerfeld_coefficient_mJ_per_K2_per_mol_of_atoms": 0.29, "density_g_per_cm3": 4.39, "volume_Å3_per_atom": 8.44, "magnetic_order": "antiferromagnetic", "kind_of_order_is_decided_in_this_method": true, "net_moment_μB_per_formula_unit": 0.0, "dimensions_of_bonding": 3, "is_polar": false, "nearest_neighbours_Å": {"B–B": 1.71, "Fe–B": 2.04, "Mg–B": 2.59}, "neighbours": {"Mg": "16 B (4 at 2.59, 8 at 2.69 and 4 at 2.98 Å) and 2 Mg at 2.96 Å", "Fe": "10 B (2 at 2.04, 4 at 2.13 and 4 at 2.16 Å) and 1 Fe at 2.55 Å", "B1": "3 B (2 at 1.71 and 1 at 1.86 Å), 4 Fe at 2.16 Å and 2 Mg at 2.59 Å", "B2": "3 B (1 at 1.71 and 2 at 1.77 Å), 3 Fe (1 at 2.04 and 2 at 2.13 Å) and 3 Mg (2 at 2.69 and 1 at 2.98 Å)"}, "shortest_distances_of_other_pairs_Å": {"Mg–Fe": 3.27}, "lowest_mixture_of_other_formulas": [{"formula": "MgFeB4", "space_group": "Pbam", "share_of_atoms": 0.5, "formation_energy_eV_per_atom": -0.223, "structure_is_from": "OQMD"}, {"formula": "FeB", "space_group": "Cmcm", "share_of_atoms": 0.278, "formation_energy_eV_per_atom": -0.265, "structure_is_from": "the Materials Project"}, {"formula": "MgB7", "space_group": "Imma", "share_of_atoms": 0.222, "formation_energy_eV_per_atom": -0.16, "structure_is_from": "the Materials Project"}], "energy_above_that_mixture_meV_per_atom": 63}, "notes_on_the_results": {"notes": ["It has no gap, as the valence and conduction bands overlap, by at least 0.36 eV."]}, "run_times": {"relaxation_and_ground_state": ["The learned potential PET-OMat, first guess at the structure, which DFT may not use (9 atoms): 8 s on 4 vCPUs (AMD EPYC).", "r²SCAN single point, 7 runs (9 atoms): from 7 s (135 k-points, spin-polarised) to 17 s (540 k-points, spin-polarised, light settings) on 4 vCPUs (AMD EPYC), summing to 87 s.", "r²SCAN single point, 14 runs (spin-polarised): from 5 s (18 atoms, 320 k-points, light settings) to 18 s (18 atoms, 576 k-points) on 16 vCPUs, summing to 2.2 min.", "r²SCAN relaxation, 6 runs (spin-polarised): from 9 s (9 atoms, 540 k-points, 7 steps) to 19 s (18 atoms, 294 k-points, 7 steps) on 16 vCPUs (AMD EPYC), summing to 86 s.", "r²SCAN single point with band energies, 4 runs (18 atoms, 576 k-points, spin-polarised): from 18 s (bands at 10 k-points) to 47 s (bands at 812 k-points) on 16 vCPUs (AMD EPYC), summing to 1.8 min.", "Together these used 93 vCPU-minutes."]}}